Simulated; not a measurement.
{"formula": "Tl2AgInBr6", "space_group": "P2_1/c", "property": "Bader charges", "method": {"name": "r²SCAN+rVV10, with Bader's analysis of the density", "program": "our DFT code", "known_error": "In our tests on over 100 crystals, our DFT code's and VASP's mean charges of an element differed by 0.01 e in the median, and by about 0.3 e at most, in perchlorates, where our DFT code's match a calculation with all the electrons."}, "notes": ["A Bader charge is not an oxidation state: in a salt it's usually smaller, and in an alloy it also counts how the atoms share the space.", "Our own script averages the atoms' charges, and gives any maximum of the density on a bond between two like atoms of a non-metal or metalloid to those atoms.", "The values leave out spin–orbit coupling.", "The remaining notes are on the crystal's structure and ground state.", "r²SCAN+rVV10 puts Cu's and Ag's filled d levels too high, so such a compound's gap is typically 1 to 2 eV too narrow, and can close."], "structure": {"cell": {"a": 7.238, "b": 7.769, "c": 12.853, "beta": 123.33}, "sites": [["Tl", "4e", 0.2159, 0.086, 0.7501], ["Ag", "2a", 0, 0, 0], ["In", "2d", 0.5, 0, 0.5], ["Br", "4e", 0.1519, 0.1847, 0.4603], ["Br", "4e", 0.282, 0.7002, 0.4636], ["Br", "4e", 0.3422, 0.0042, 0.2556]], "relaxed_in": "r²SCAN+rVV10", "starting_structure": "a calculated one from the Alexandria database"}, "values": {"mean_charges_e": {"Tl": 0.71, "Ag": 0.56, "In": 1.5, "Br": -0.58}, "mean_basin_volumes_Å3": {"Tl": 31.0, "Ag": 19.4, "In": 15.3, "Br": 34.2}}, "ground_state": {"method": "r²SCAN+rVV10", "program": "our DFT code", "energy_above_hull_meV_per_atom": 3, "magnetic_order": "none"}, "run_times": {"this_property": ["Our DFT code, r²SCAN+rVV10 single point with Bader charges (20 atoms, 72 k-points): 18 s on 16 vCPUs (Intel Xeon)."]}}